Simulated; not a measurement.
{"formula": "Sn(SeO3)2", "space_group": "P2_1/c", "property": "phonon spectrum", "method": {"name": "harmonic phonons by finite displacements in r²SCAN", "program": "The DFT code for the forces and phonopy 4.13 for the interpolation, with our own scripts for the force constants and sums", "known_error": "In our tests of r²SCAN on insulators without moments, the highest optical frequency at Γ, without any longitudinal shift, was typically 1.3% from the measured one (91 crystals) and the entropy at 298 K 1.2% (62), with nine in ten within about 6 and 4%, but one soft polar mode was 30% too low."}, "notes": ["The force constants are from frozen waves at 10 distinct wavevectors, on a superlattice that is at least 13 Å across.", "The LO–TO splitting is from Born charges and ε∞ found by perturbation theory with r²SCAN.", "The optical frequencies at Γ are without the shift of the longitudinal modes.", "The sums over the modes are given whether or not the crystal survives to each temperature, and leave out anharmonicity and thermal expansion.", "An instability between the calculated wavevectors could be missed, as could a weak one to a uniform strain.", "The Debye temperature is that of a Debye spectrum with the same mean frequency, and can lie far from the usual one, which rests on the sound waves.", "Wavevectors q are in the reciprocal axes of the conventional cell.", "The values leave out spin–orbit coupling.", "The remaining notes are on the crystal's structure and ground state.", "The gap in r²SCAN is typically 20 to 30% too narrow, by our tests."], "caution": "Some of these results are doubtful; see the notes after them.", "structure": {"cell": {"a": 4.811, "b": 8.594, "c": 7.036, "beta": 111.43}, "sites": [["Sn", "2a", 0, 0, 0], ["Se", "4e", 0.3616, 0.1509, 0.6883], ["O", "4e", 0.0827, 0.0646, 0.7433], ["O", "4e", 0.2782, 0.1567, 0.1984], ["O", "4e", 0.3493, 0.6538, 0.5794]], "relaxed_in": "r²SCAN", "starting_structure": "a calculated one from the Materials Project"}, "values": {"has_imaginary_modes": false, "highest_frequency_cm-1": 898, "optical_frequencies_at_gamma_cm-1": [29, 34, 50, 96, 106, 115, 124, 141, 142, 144, 157, 161, 170, 177, 179, 186, 198, 212, 218, 262, 270, 284, 290, 331, 336, 340, 342, 359, 379, 388, 395, 402, 409, 420, 420, 510, 537, 539, 549, 665, 681, 690, 712, 716, 736, 772, 852, 865, 866, 870, 888], "highest_longitudinal_frequency_at_gamma_cm-1": 896, "frequencies_at_zone_boundary_cm-1": {"q = (0, 1/2, 0)": [25, 25, 60, 60, 74, 74, 86, 86, 104, 104, 138, 138, 153, 153, 161, 161, 177, 177, 202, 202, 219, 219, 270, 270, 289, 289, 333, 333, 342, 342, 381, 381, 388, 388, 401, 401, 416, 416, 526, 526, 554, 554, 680, 680, 700, 700, 750, 750, 848, 848, 871, 871, 882, 882], "q = (0, 0, 1/2)": [40, 40, 58, 58, 69, 69, 89, 89, 129, 129, 134, 134, 141, 141, 160, 160, 173, 173, 197, 197, 212, 212, 265, 265, 284, 284, 332, 332, 340, 340, 377, 377, 399, 399, 412, 412, 417, 417, 525, 525, 555, 555, 677, 677, 701, 701, 741, 741, 824, 824, 863, 863, 887, 887], "q = (0, 1/2, 1/2)": [47, 47, 51, 51, 67, 67, 98, 98, 102, 102, 142, 142, 145, 145, 166, 166, 181, 181, 197, 197, 212, 212, 263, 263, 282, 282, 332, 332, 339, 339, 368, 368, 403, 403, 406, 406, 420, 420, 526, 526, 556, 556, 680, 680, 713, 713, 761, 761, 799, 799, 875, 875, 884, 884], "q = (1/2, 1/2, 0)": [54, 54, 64, 64, 93, 93, 105, 105, 116, 116, 150, 150, 151, 151, 164, 164, 181, 181, 191, 191, 201, 201, 244, 244, 288, 288, 345, 345, 353, 353, 372, 372, 388, 388, 408, 408, 409, 409, 527, 527, 537, 537, 686, 686, 710, 710, 744, 744, 837, 837, 863, 863, 891, 891], "q = (1/2, 1/2, 1/2)": [55, 55, 70, 70, 76, 76, 104, 104, 125, 125, 146, 146, 154, 154, 160, 160, 185, 185, 189, 189, 207, 207, 238, 238, 295, 295, 344, 344, 359, 359, 361, 361, 391, 391, 406, 406, 421, 421, 521, 521, 539, 539, 678, 678, 713, 713, 758, 758, 819, 819, 871, 871, 892, 892], "q = (1/2, 0, 0)": [55, 55, 64, 87, 92, 98, 100, 103, 111, 118, 124, 132, 139, 154, 167, 169, 178, 189, 197, 201, 202, 218, 233, 253, 276, 309, 337, 348, 351, 356, 361, 363, 386, 397, 401, 402, 417, 423, 519, 525, 531, 545, 665, 690, 714, 717, 739, 772, 818, 837, 869, 874, 879, 893], "q = (1/2, 0, 1/2)": [68, 68, 76, 76, 80, 80, 106, 106, 120, 120, 135, 135, 157, 157, 169, 169, 184, 184, 190, 190, 202, 202, 237, 237, 295, 295, 350, 350, 353, 353, 368, 368, 389, 389, 407, 407, 413, 413, 522, 522, 539, 539, 691, 691, 710, 710, 744, 744, 837, 837, 859, 859, 893, 893]}, "dispersion_cm-1": {"(ζ, 0, 0)": {"ζ = 0": [0, 0, 0, 29, 34, 50, 96, 106, 115, 124, 141, 144, 144, 157, 161, 170, 179, 184, 198, 201, 218, 225, 262, 270, 284, 293, 331, 336, 342, 347, 359, 379, 388, 401, 406, 409, 420, 431, 510, 537, 539, 549, 665, 681, 690, 716, 736, 758, 839, 852, 866, 870, 880, 888], "ζ = 1/4*": [30, 38, 52, 72, 74, 84, 105, 108, 122, 124, 132, 137, 141, 143, 156, 162, 178, 195, 198, 201, 208, 209, 253, 260, 283, 296, 335, 342, 348, 348, 376, 381, 389, 396, 398, 409, 411, 416, 520, 527, 534, 551, 683, 690, 701, 702, 731, 763, 829, 848, 870, 871, 878, 891], "ζ = 1/2": [55, 55, 64, 87, 92, 98, 100, 103, 111, 118, 124, 132, 139, 154, 167, 169, 178, 189, 197, 201, 202, 218, 233, 253, 276, 309, 337, 348, 351, 356, 361, 363, 386, 397, 401, 402, 417, 423, 519, 525, 531, 545, 665, 690, 714, 717, 739, 772, 818, 837, 869, 874, 879, 893]}, "(0, ζ, 0)": {"ζ = 0": [0, 0, 0, 34, 36, 50, 96, 109, 115, 124, 142, 142, 144, 160, 161, 170, 177, 179, 186, 212, 212, 232, 262, 270, 290, 292, 331, 336, 340, 342, 359, 379, 393, 395, 401, 409, 420, 420, 510, 537, 549, 558, 665, 681, 690, 712, 734, 772, 844, 852, 865, 870, 880, 888], "ζ = 1/4*": [9, 32, 34, 49, 52, 57, 92, 102, 102, 133, 134, 141, 146, 158, 160, 161, 178, 178, 197, 207, 210, 229, 266, 271, 290, 290, 331, 335, 341, 342, 366, 382, 392, 393, 400, 407, 417, 418, 516, 534, 550, 557, 672, 681, 692, 709, 738, 765, 845, 851, 864, 876, 878, 886], "ζ = 1/2": [25, 25, 60, 60, 74, 74, 86, 86, 104, 104, 138, 138, 153, 153, 161, 161, 177, 177, 202, 202, 219, 219, 270, 270, 289, 289, 333, 333, 342, 342, 381, 381, 388, 388, 401, 401, 416, 416, 526, 526, 554, 554, 680, 680, 700, 700, 750, 750, 848, 848, 871, 871, 882, 882]}, "(0, 0, ζ)": {"ζ = 0": [0, 0, 0, 29, 34, 50, 96, 106, 117, 124, 141, 144, 148, 157, 161, 170, 177, 179, 189, 198, 212, 218, 262, 270, 284, 291, 331, 336, 341, 342, 359, 379, 388, 401, 409, 415, 420, 431, 510, 539, 549, 559, 665, 681, 690, 716, 736, 744, 802, 852, 866, 870, 875, 888], "ζ = 1/4*": [18, 33, 38, 42, 56, 58, 89, 104, 121, 123, 139, 144, 148, 150, 150, 171, 171, 177, 194, 198, 213, 214, 262, 270, 284, 287, 330, 336, 340, 341, 365, 385, 386, 405, 407, 414, 418, 425, 514, 535, 551, 558, 670, 680, 693, 712, 738, 743, 808, 847, 856, 871, 882, 888], "ζ = 1/2": [40, 40, 58, 58, 69, 69, 89, 89, 129, 129, 134, 134, 141, 141, 160, 160, 173, 173, 197, 197, 212, 212, 265, 265, 284, 284, 332, 332, 340, 340, 377, 377, 399, 399, 412, 412, 417, 417, 525, 525, 555, 555, 677, 677, 701, 701, 741, 741, 824, 824, 863, 863, 887, 887]}}, "density_of_states": {"bin_width_cm-1": 50, "percent_of_modes": [3, 11, 11, 12, 6, 6, 6, 9, 8, 0, 6, 1, 0, 4, 5, 2, 4, 8]}, "mean_frequency_cm-1": 372, "mean_frequency_by_element_cm-1": {"Sn": 203, "Se": 258, "O": 438}, "debye_temperature_of_the_mean_frequency_K": 714, "widest_gap_cm-1": 101, "branch_groups": [{"branches": 26, "range_cm-1": [0, 310], "kinetic_energy_percent": {"O": 48, "Se": 33, "Sn": 19}}, {"branches": 12, "range_cm-1": [329, 436], "kinetic_energy_percent": {"O": 81, "Se": 12}}, {"branches": 4, "range_cm-1": [510, 564], "kinetic_energy_percent": {"O": 79, "Se": 17}}, {"branches": 6, "range_cm-1": [665, 773], "kinetic_energy_percent": {"O": 86, "Se": 14}}, {"branches": 6, "range_cm-1": [799, 898], "kinetic_energy_percent": {"O": 91}}], "zero_point_energy_meV_per_atom": 69.2, "vibrational_free_energy_meV_per_atom": {"50 K": 69, "100 K": 66, "200 K": 55, "298 K": 36, "600 K": -57, "1000 K": -234}, "vibrational_entropy_J_per_K_mol_atoms": {"50 K": 2.4, "100 K": 6.8, "200 K": 15.0, "298 K": 21.8, "600 K": 36.4, "1000 K": 48.4}, "isochoric_heat_capacity_J_per_K_mol_atoms": {"50 K": 4.1, "100 K": 8.9, "200 K": 15.1, "298 K": 18.6, "600 K": 22.8, "1000 K": 24.1}, "isochoric_specific_heat_at_298_K_J_per_g_K": 0.449, "mean_on_site_force_constant_N_per_m": {"Sn": 412, "Se": 537, "O": 246}, "rms_displacement_along_one_axis_at_298_K_Å": null, "rms_displacement_along_one_axis_at_0_K_Å": null, "rms_displacement_by_axis_at_298_K_Å": null}, "ground_state": {"method": "r²SCAN", "program": "dft", "energy_above_hull_meV_per_atom": 0, "magnetic_order": "none"}, "notes_on_the_results": {"notes": ["No mode is imaginary at the wavevectors that were calculated. Between them the interpolation dips to 7i cm⁻¹ in a few modes, which is probably its own error. Calculated directly at q = (0, 1/8, 1/8), where it gave 7i, the lowest mode is 9 cm⁻¹.", "The zone's boundary is listed only where a wave doubles the cell. The softest mode there has 37% of its kinetic energy on O, 31% on Sn and 31% on Se. O moves furthest.", "The displacements are unsettled and may be far off, and the sums at 50 to 200 K are less sure than the rest, since they rest on the longest waves, which the interpolation makes too soft.", "The dispersion's lines are in the reciprocal axes of the conventional cell, and run from Γ up to the wave that doubles the primitive cell. A point with * is interpolated, which is least sure for the lowest branches, and can make a real mode imaginary. At ζ = 0 the longitudinal modes have their shift for that direction. Here the interpolation may well make the lowest modes too soft."]}, "run_times": {"this_property": ["r²SCAN single point, 32 runs (18 atoms): from 19 s (48 k-points) to 23 s (80 k-points) on 4 vCPUs (AMD EPYC), summing to 11 min.", "r²SCAN single point, 182 runs: from 12 s (36 atoms, 24 k-points) to 2.0 min (144 atoms, 10 k-points) on 16 vCPUs (AMD EPYC), summing to 97 min.", "r²SCAN DFPT permittivity and Born charges with their ground state (18 atoms, 40 k-points, further k-points of its own for the field's response): 23 s on 16 vCPUs (Intel Xeon).", "phonopy, phonon spectrum and thermal properties from given force constants (18 atoms): 7 s on 4 vCPUs (Intel Xeon).", "phonopy, phonon density of states from given force constants (18 atoms): 4 s on 4 vCPUs (Intel Xeon).", "phonopy, phonon dispersion from given force constants (18 atoms): 2 s on 4 vCPUs (Intel Xeon).", "Together these used 27 vCPU-hours."]}}